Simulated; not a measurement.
{"formula": "Zr4CoSi", "space_group": "I422", "property": "orbital make-up of the electronic states", "method": {"name": "r²SCAN, with Löwdin's projections of the states", "program": "our DFT code", "known_error": "In our tests on 61 crystals, our DFT code and VASP agreed within 0.05 eV on a centre and 1 point on a share nine times in ten, but another choice of orbitals often changes a share by 10 to 60% of itself, and typically moves a centre by 0.1 eV, or by 0.3 for an early metal's d and 0.7 for a metal's p."}, "notes": ["Our DFT code projects the states on free atoms' orbitals, made orthogonal by Löwdin's method, and our own script averages over energy, so counts and shares are approximate.", "A shell's centre is the mean energy of the middle 80% of its filled states, over all its element's atoms, and its marks are the means around their 10% and 90% points. Its count includes its share of the bonds, so a formally empty shell has one too.", "Energies are from the Fermi level, and states are counted down to −12 eV, or −17 for Zr 4d and Si 3p. A shell may have gaps between its marks, so its centre is a mean and needn't be a level. Weight in a distant band can pull a mark far out, and the centre too.", "Densities of states are of both spins, and are converged to about 5%, except beside narrow peaks and in dips. Those at the Fermi level are averaged over about 0.1 eV, so beside a steep edge they take in its tail.", "The rest of the states lies in shells that aren't named, such as most elements' outer s, or in no orbital, as between the atoms. Most metals' empty p shells aren't projected on, so their neighbours' counts and shares take in part of that weight.", "The remaining notes are on the crystal's structure and ground state.", "r²SCAN puts the magnetic metals Cr, Fe and Co too low in energy beside many of their compounds, so one that has been made can seem unstable, most of all where that element is among its competing phases.", "r²SCAN can give a metal moments that are too large, or that the real one lacks, and can choose the wrong order."], "structure": {"cell": {"a": 6.491, "c": 5.424}, "sites": [["Zr", "8j", 0.1626, 0.6626, 0.25], ["Co", "2a", 0, 0, 0], ["Si", "2b", 0, 0, 0.5]], "relaxed_in": "r²SCAN", "starting_structure": "a calculated one from the Alexandria database"}, "values": {"filled_shells": {"Zr 4d": {"electrons_per_atom": 3.1, "centre_eV": -1.53, "lower_mark_eV": -3.8, "upper_mark_eV": -0.3}, "Co 3d": {"electrons_per_atom": 7.8, "centre_eV": -2.17, "lower_mark_eV": -3.3, "upper_mark_eV": -0.8}, "Si 3p": {"electrons_per_atom": 3.1, "centre_eV": -2.84, "lower_mark_eV": -4.6, "upper_mark_eV": -1.0}}, "states_at_the_fermi_level_per_eV_per_atom": 0.68, "mean_states_per_eV_per_atom_in_ranges_from_the_fermi_level": {"−1.5 to 0 eV": 1.16, "−0.3 to 0 eV": 0.84, "0 to 0.3 eV": 1.01, "0 to 1.5 eV": 0.83}, "shares_at_the_fermi_level_percent": {"Zr 4d": 75, "Co 3d": 11, "Si 3p": 2, "the rest": 11}, "states_at_the_fermi_level_per_eV_per_atom_of_its_element": {"Zr 4d": 0.77, "Co 3d": 0.45, "Si 3p": 0.1}}, "ground_state": {"method": "r²SCAN", "program": "our DFT code", "energy_above_hull_meV_per_atom": 57, "magnetic_order": "antiferromagnetic"}, "notes_on_the_results": {"notes": ["Within 1.5 eV of the Fermi level the density of states, per eV and atom and averaged over about 0.1 eV, is highest (1.47) at −0.90 eV. Within 1.5 eV of the Fermi level it is lowest (0.52) at +0.90 eV."]}, "run_times": {"this_property": ["Our DFT code, r²SCAN single point with density of states (24 atoms, 6×6×6 k-mesh, 10×10×10 k-mesh for the density of states, spin-polarised): 4.1 min on 16 vCPUs (Intel Xeon)."]}}